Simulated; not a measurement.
{"formula": "Na2In2ZrS6", "space_group": "C2/m", "property": "electric field gradients and quadrupole couplings", "method": {"name": "r²SCAN", "program": "dft", "known_error": "In our tests on 74 crystals, 83 quadrupole couplings of various elements lay typically 10% from the measured ones, and within 25% four times in five, though small ones can be far off."}, "notes": ["The gradients are for atoms at rest. Vzz is the tensor's principal value of largest size. A coupling is the size of eQVzz/h, for the isotope's tabulated quadrupole moment Q (Stone, IAEA, INDC(NDS)-0833, 2021). A site's number counts its element's sites in the structure's order.", "Spin–orbit coupling is left out, which can move the gradients at and beside In. In our tests it moved some heavy elements' by next to nothing, and Bi's in Bi₂Se₃ by over half.", "The remaining notes are on the crystal's structure and ground state.", "The gap in r²SCAN is typically 20 to 30% too narrow, by our tests."], "structure": {"cell": {"a": 6.574, "b": 11.252, "c": 7.114, "beta": 108.45}, "sites": [["Na", "4g", 0, 0.1691, 0], ["In", "4h", 0, 0.3319, 0.5], ["Zr", "2c", 0, 0, 0.5], ["S", "4i", 0.2544, 0, 0.2863], ["S", "8j", 0.2362, 0.1647, 0.7187]], "relaxed_in": "r²SCAN", "starting_structure": "a calculated one from the Alexandria database"}, "values": {"sites": {"Na": {"Vzz_1e21_V_per_m2": -0.26, "asymmetry": 0.06, "isotope": "23Na", "quadrupole_coupling_size_MHz": 0.661, "highest_NQR_line_MHz": 0.331}, "In": {"Vzz_1e21_V_per_m2": 3.53, "asymmetry": 0.2, "Vzz_axis": "towards a neighbouring S", "isotope": "115In", "quadrupole_coupling_size_MHz": 65.8, "highest_NQR_line_MHz": 10.9}, "Zr": {"Vzz_1e21_V_per_m2": -1.8, "asymmetry": 0.26, "isotope": "91Zr", "quadrupole_coupling_size_MHz": 7.67, "highest_NQR_line_MHz": 2.27}, "S1": {"Vzz_1e21_V_per_m2": -4.91, "asymmetry": 0.27, "isotope": "33S", "quadrupole_coupling_size_MHz": 8.25, "highest_NQR_line_MHz": 4.18}, "S2": {"Vzz_1e21_V_per_m2": -3.74, "asymmetry": 0.48, "isotope": "33S", "quadrupole_coupling_size_MHz": 6.27, "highest_NQR_line_MHz": 3.25}}}, "ground_state": {"method": "r²SCAN", "program": "dft", "energy_above_hull_meV_per_atom": 29, "magnetic_order": "none"}, "notes_on_the_results": {"notes": ["By Löwdin's projections, In's p orbital along the axis of Vzz holds 0.51 electrons, and the two across it 0.53 each on average. These counts move charge from anions to cations, so they compare only between sites with like neighbours, and to about 0.03 electron. In our tests an imbalance of under 0.2 electron followed the gradient poorly."]}, "run_times": {"this_property": ["r²SCAN single point with electric field gradients (11 atoms, 160 k-points): 18 s on 4 vCPUs (Intel Xeon).", "r²SCAN single point (11 atoms, 160 k-points): 38 s on 4 vCPUs (Intel Xeon).", "Together these used 3.7 vCPU-minutes."]}}